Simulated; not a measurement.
{"reaction": "SiMe2 → SiMe + Me", "what": "Loss of Me from dimethylsilicon as a radical, in the gas", "ligands": {"Me": "methyl"}, "about": "Each species is calculated as one uncharged molecule in vacuum, in its lowest form found, whatever its form in a real solid, liquid or vapour. Molecules are chosen to fill series, and some have never been made.", "series": ["Loss of Me from MMe2 as a radical, in the gas", "Loss of X from SiX2 as a radical, in the gas", "Loss of Me from SiMeₙ as a radical, in the gas"], "method": {"program": "The DFT code, in Gaussian basis sets, with all electrons and scalar relativity (X2C).", "structures": "Shapes, conformers and spins were searched with the learned potential OrbMol-v2. The lowest few of each spin were then relaxed in PBE0-D3(BJ), which also gave the harmonic vibrations. That used x2c-TZVPPall on C and H, and the energies' basis on other atoms.", "energies": "Single points on those structures, each with a search for lower electronic states, in x2c-TZVPPall (quadruple zeta from K on) with added diffuse functions, and with no counterpoise correction. Open shells are unrestricted, and so is a singlet where that lowers it. Each species has the spin that is lowest in ωB97M-V, which is the main method. ωB97M(2) is a double hybrid.", "CCSD(T)": "On restricted Hartree–Fock orbitals, in x2c-TZVPPall, plus MP2's change on going to x2c-QZVPPall with added diffuse functions. Hf to Hg instead have cc-pwCVTZ-PP and cc-pwCVQZ-PP, with core potentials. The valence is correlated, with any shells just under it, and the rest is frozen. It isn't extrapolated to a complete basis.", "thermal_terms": "An ideal gas at 1 bar, of rigid rotors with PBE0-D3(BJ)'s unscaled harmonic vibrations. The entropy of modes under about 100 cm⁻¹ is damped by Grimme's formula. Only one conformer counts, so entropies and free energies of floppy molecules are rough. All the methods share these terms, and the spin–orbit shift.", "charges_and_bond_orders": "Intrinsic charges and spin populations come from the DFT code's own form of intrinsic atomic orbitals, and bond orders are Wiberg–Mayer indices in similar orbitals.", "spin_orbit_coupling": "Only degenerate radicals' first-order lowering is counted, from their PBE0 orbitals, or for a free atom from the DFT code's built-in PBE atom."}, "check_against_measurements": "On 36 measured main-group bond enthalpies (nearly all to H, halogens or alkyls, and none of them to Ga or In), ωB97M-V is off by a mean of 10 kJ/mol (3.1%), and passes the marks that were set beforehand. Its changes between like molecules are 18% off, and 40 of the 40 clear ones have the right sign. The other methods' mean errors are PBE0-D3(BJ) 4.7% on 39, r²SCAN-D4 5.4% on 39, ωB97M(2) 3.3%, CCSD(T) 3.3% on 38. Cases that the two ωB97M functionals were probably fitted to don't count for those.", "check_of_the_search": "Of 139 random reactions that were searched again, with 2.5 times the effort and other random starts, 0 of 263 species and 2 of 32 saddles came out over 4 kJ/mol lower. The largest fall in a barrier was 41 kJ/mol (13%). The reaction enthalpies moved by a mean of 0.1 kJ/mol (0.04%). That leaves out 1 whose repeat hadn't ended.", "products_less_reactants": {"enthalpy_at_298_K_kJ_per_mol": {"ωB97M-V": 317.3, "PBE0-D3(BJ)": 301.6, "r²SCAN-D4": 287.3, "ωB97M(2)": 315.6, "CCSD(T)": 306.0}, "agreement": "The 5 values agree on its sign. They span 30 kJ/mol, or 9% of ωB97M-V's.", "its_parts_kJ_per_mol": {"ωB97M-V electronic energy": 331.3, "spin–orbit shift": -0.9, "PBE0-D3(BJ) zero-point energy": -18.3, "heating to 298 K": 5.1}, "PBE0-D3(BJ)_entropy_at_298_K_J_per_mol_K": 141, "ωB97M-V_Gibbs_energy_at_1_bar_kJ_per_mol": {"298 K": 275, "500 K": 246, "700 K": 217}, "D3(BJ)_dispersion's_part_of_PBE0's_value_kJ_per_mol": 6.1}, "the_broken_bond_in_PBE0-D3(BJ)": {"ligand": "Me", "distances_Å": {"Si–C": 1.896}, "bond_order": 0.97, "relaxed_force_constant_N_per_m": 244, "ligand's_intrinsic_charge_e": -0.29, "ligand's_Bader_charge_e": -0.71, "electronic_energy_to_part_the_unrelaxed_fragments_kJ_per_mol": 352, "their_relaxation_afterwards_kJ_per_mol": {"the rest": 0, "the ligand": -37}}, "ceilings_on_the_rate": {"method": "A rough ceiling, as no path was searched: the equilibrium constant, times the rate at which the two products would rejoin if every collision of hard spheres 5 Å across did so, and at most kT/h. A barrier to rejoining, a change of spin or the need to line up makes the real rate lower, perhaps by powers of ten. It's the forward rate alone, in the high-pressure limit, so a small molecule at a reactor's pressure can be far slower, and a surface far faster. The rates aren't checked against measurements, and an error of 10 kJ/mol changes one 8-fold at 300 °C. The methods share their entropies, whose error can be tenfold too, and isn't in the spread.", "200 °C": {"log10_of_the_rate_per_s": {"ωB97M-V": -17.5, "PBE0-D3(BJ)": -15.8, "r²SCAN-D4": -14.2, "ωB97M(2)": -17.3, "CCSD(T)": -16.3}, "spread_across_methods_in_powers_of_ten": 3.3, "in_ωB97M-V": {"set_by": "the products' parting", "ΔH_kJ_per_mol": 317, "log10_of_the_prefactor_of_exp(−ΔH/RT)_per_s": 17.5}}, "300 °C": {"log10_of_the_rate_per_s": {"ωB97M-V": -11.4, "PBE0-D3(BJ)": -10.0, "r²SCAN-D4": -8.7, "ωB97M(2)": -11.3, "CCSD(T)": -10.4}, "spread_across_methods_in_powers_of_ten": 2.7, "in_ωB97M-V": {"set_by": "the products' parting", "ΔH_kJ_per_mol": 317, "log10_of_the_prefactor_of_exp(−ΔH/RT)_per_s": 17.5}}, "400 °C": {"log10_of_the_rate_per_s": {"ωB97M-V": -7.1, "PBE0-D3(BJ)": -5.9, "r²SCAN-D4": -4.8, "ωB97M(2)": -7.0, "CCSD(T)": -6.3}, "spread_across_methods_in_powers_of_ten": 2.3, "in_ωB97M-V": {"set_by": "the products' parting", "ΔH_kJ_per_mol": 316, "log10_of_the_prefactor_of_exp(−ΔH/RT)_per_s": 17.4}}}, "species": [{"species": "SiMe2", "name": "dimethylsilicon", "formula": "C2H6Si", "spin": "singlet", "spins_tried": ["singlet", "triplet"], "starts_relaxed": {"by the learned potential": 22, "by DFT, until clearly higher": 2}, "in_PBE0-D3(BJ)": {"bonds_to_the_centre": [{"ligand": "Me", "count": 2, "distances_Å": {"Si–C": 1.896}, "bond_order": 0.97, "relaxed_force_constant_N_per_m": 244, "ligand's_intrinsic_charge_e": -0.29}], "angles_degrees": {"C–Si–C": [98]}, "centre's_charge_e": {"intrinsic": 0.58, "Bader": 1.42}, "dipole_moment_D": 1.38, "highest_filled_level_eV": -5.96, "orbital_gap_eV": 3.87, "zero_point_energy_kJ_per_mol": 186.0, "entropy_at_298_K_J_per_mol_K": 302, "strongest_harmonic_infrared_bands_[cm⁻¹,km/mol]": [[660, 67], [857, 43], [1235, 25], [1244, 35], [3083, 24]], "atoms_Å": "Si 0.000 0.000 0.000; C -0.347 1.862 0.083; H 0.458 2.289 0.701; H -1.287 2.110 0.584; H -0.305 2.357 -0.888; C -0.644 -0.457 1.724; H -0.388 0.280 2.492; H -0.342 -1.452 2.053; H -1.741 -0.457 1.646"}}, {"species": "SiMe", "name": "methylsilicon", "formula": "CH3Si", "spin": "doublet", "⟨S²⟩_in_ωB97M-V": 0.752, "spins_tried": ["doublet", "quartet"], "starts_relaxed": {"by the learned potential": 34, "by DFT, until clearly higher": 6}, "in_PBE0-D3(BJ)": {"bonds_to_the_centre": [{"ligand": "Me", "count": 1, "distances_Å": {"Si–C": 1.888}, "bond_order": 1.02, "relaxed_force_constant_N_per_m": 245, "ligand's_intrinsic_charge_e": -0.27}], "centre's_charge_e": {"intrinsic": 0.27, "Bader": 0.73}, "centre's_intrinsic_spin_population": 0.98, "dipole_moment_D": 1.25, "highest_filled_level_eV": -4.88, "orbital_gap_eV": 2.26, "zero_point_energy_kJ_per_mol": 89.5, "entropy_at_298_K_J_per_mol_K": 248, "strongest_harmonic_infrared_bands_[cm⁻¹,km/mol]": [[686, 55], [1231, 23], [1338, 10], [1431, 19], [3075, 12]], "atoms_Å": "Si 0.000 0.000 0.000; C 0.671 -0.081 1.763; H 0.119 0.515 2.493; H 1.742 0.117 1.857; H 0.522 -1.138 2.043"}}, {"species": "Me", "name": "methyl radical", "formula": "CH3", "smiles": "[CH3]", "spin": "doublet", "⟨S²⟩_in_ωB97M-V": 0.753}], "run_times": ["search over shapes, conformers and spins, with the learned potential OrbMol-v2, 3 runs (4 to 9 atoms): 14 to 21 s each on 4 vCPUs (AMD EPYC).", "PBE0-D3(BJ) relaxations and vibrations, in the DFT code, 3 runs (4 to 9 atoms): 14 to 67 s each on 4 vCPUs (AMD EPYC, Intel Xeon).", "single points in four functionals, with PBE0's charges and bond orders, in the DFT code, 3 runs (4 to 9 atoms): 15 to 58 s each on 4 vCPUs (AMD EPYC).", "CCSD(T) in a triple-zeta basis, and MP2 in a quadruple-zeta one, in the DFT code (9 atoms): 9 s on 8 vCPUs (AMD EPYC).", "CCSD(T) in a triple-zeta basis, and MP2 in a quadruple-zeta one, in the DFT code, 2 runs (4 to 5 atoms): 4 to 23 s each on 4 vCPUs (AMD EPYC).", "PBE0-D3(BJ) single points of the two unrelaxed fragments, in the DFT code (5 atoms): 9 s on 4 vCPUs (AMD EPYC)."]}